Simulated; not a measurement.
{"formula": "SrGaGe2", "space_group": "P-3m1", "property": "optical response and colour of a metal", "method": {"name": "r²SCAN", "program": "dft", "known_error": "In our tests on 21 metals, its reflectance near 633 nm missed the measured one by 4 percentage points in the median, but by 19 to 28 in copper, TiN and AuAl₂, and in an earlier test by 38 in VN."}, "notes": ["The spectrum is that of independent particles, without local fields or spin–orbit coupling. The free electrons' damping isn't calculated, but taken as 0.1 eV. The transitions between bands are smeared by 0.1 eV, and their lifetimes, which would smooth peaks and dips, are left out.", "A reflectance is a flat surface's at normal incidence, and the colour is that of its mirror reflection in daylight. They and ε are means over polarisations. The film is free-standing and has that mean ε, and the sunlight is AM1.5G. The sphere is far smaller than the wavelength, and a value for a range is a mean over photon energy.", "The lowest plasmon is taken as the first energy at which ε₁ rises through zero with an ε₂ under 2, or under 5 if that zero is sharp. The strongest peak of energy loss can lie far higher. Over 8 eV ε₁ often grazes zero, so the plasmon can be many eV wide, and another zero could have counted. Its energy hasn't been tested against measurement."], "structure": {"cell": {"a": 4.208, "c": 12.541}, "sites": [["Sr", "2c", 0, 0, 0.2028], ["Ga", "2d", "1/3", "2/3", 0.42], ["Ge", "2d", "1/3", "2/3", 0.0389], ["Ge", "2d", "1/3", "2/3", 0.6345]], "relaxed_in": "r²SCAN", "starting_structure": "a calculated one, made by putting other elements into a structure from the Materials Project or the Crystallography Open Database and relaxing it with the learned potential PET-OMat"}, "values": {"unscreened_plasma_energy_of_free_electrons_eV": 2.07, "least_unscreened_plasma_energy_over_polarisations_eV": 1.43, "polarisation_of_plasmon_and_onset": "across c", "lowest_plasmon_eV": 13.73, "interband_onset_eV": null, "reflectance_percent": {"450 nm": 51, "550 nm": 47, "633 nm": 48, "650 nm": 49}, "permittivity_at_633_nm": {"ε1": 14, "ε2": 19}, "interband_ε2": {"0.5 eV": 6.2, "0.75 eV": 5.5, "1 eV": 5.2, "1.25 eV": 5.8, "1.5 eV": 12, "2 eV": 19, "3 eV": 25, "5 eV": 8.8}, "colour_CIELAB": {"L*": 74, "a*": 3, "b*": -3, "C*": 4}, "sunlight_absorbed_by_an_opaque_piece_percent": 54, "daylight_through_a_10_nm_film_percent": 23, "width_of_hyperbolic_range_eV": 0.0, "absorption_of_a_small_sphere_in_water_um2_per_um3": {"400 to 700 nm": 8.2, "700 to 1350 nm": 2.0}, "mean_interband_ε2_from_800_to_2500_nm": 6.7}, "ground_state": {"method": "r²SCAN", "program": "dft", "energy_above_hull_meV_per_atom": 30, "magnetic_order": "none"}, "notes_on_the_results": {"notes": ["The free electrons' plasma energy is 2.07 eV (2.3 across c and 1.4 along c). The plasmon is given for light polarised across c, where the crystal conducts best. That polarisation's ε₁ first rises through zero at 0.53 eV, but with an ε₂ of 11 that is too damped to count as a plasmon. The lowest zero that is sharp, or has little loss, is the plasmon at 13.73 eV.", "Up to 8 eV, the mean ε₂ of the transitions between bands has local peaks of 20 at 1.9 eV and 26 at 3.1 eV. For light polarised across c, the ε₂ of the transitions between bands is already over 1 at 0.3 eV, the lowest energy that is looked at, so no onset is given. A clear window, in which it stays under 1 just above the plasmon, is looked for only where the plasmon lies under 5 eV.", "At 633 nm, depending on the polarisation, it reflects 47% across c and 51% along c, a contrast of 4 points.", "The absorption of a small sphere of it in water has no strong, clear peak between 0.5 and 5 eV, but rises to 58 μm² per μm³ by 5 eV. The sphere's plasmon needs ε₁ near −3.5 and a small ε₂.", "From 3.16 eV to 3.98 eV, ε₁ is negative for one polarisation and positive for another, and that is the widest of several such stretches. But to count as hyperbolic it has to be larger in size than ε₂ in both, and no such range is 0.05 eV wide. Within that stretch it comes nearest at 3.80 eV, where ε is −9.2 + 17i across c and 5.6 + 15i along c."]}, "run_times": {"this_property": ["r²SCAN single point with independent-particle optics (8 atoms, 400 k-points, 64 empty bands): 43 min on 4 vCPUs (Intel Xeon)."]}}